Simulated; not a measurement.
{"formula": "HfTi2SnC", "space_group": "P4/mmm", "property": "electric field gradients and quadrupole couplings", "method": {"name": "r²SCAN", "program": "dft", "known_error": "In our tests on 74 crystals, none a known magnet or with a U, 83 quadrupole couplings lay typically 10% from the measured ones, but small ones can be far off, and in four salts with nearly degenerate d orbitals Fe's Mössbauer splittings were mostly 1.6 to 3 times too large."}, "notes": ["The gradients are for atoms at rest. Vzz is the tensor's principal value of largest size. A coupling is the size of eQVzz/h, for the isotope's tabulated quadrupole moment Q (Stone, IAEA, INDC(NDS)-0833, 2021).", "Spin–orbit coupling is left out, which can move the gradients at and beside Hf and Sn. In our tests it moved some heavy elements' by next to nothing, and Bi's in Bi₂Se₃ by over half.", "The gradients are those of the magnetic state, whose order, uneven filling of the orbitals or slight distortion can give a site a gradient or an asymmetry that the structure's symmetry forbids. Where it makes a site's atoms differ, the largest is given. An NQR line leaves out the hyperfine field of that order, which would split it."], "caution": "Some of these results are doubtful; see the notes after them.", "structure": {"cell": {"a": 4.219, "c": 4.568}, "sites": [["Hf", "1a", 0, 0, 0], ["Ti", "2e", 0, 0.5, 0.5], ["Sn", "1c", 0.5, 0.5, 0], ["C", "1b", 0, 0, 0.5]], "relaxed_in": "r²SCAN", "starting_structure": "a calculated one from the Alexandria database"}, "values": {"sites": {"Hf": {"Vzz_1e21_V_per_m2": -50.4, "asymmetry": 0.02, "isotope": "177Hf", "quadrupole_coupling_size_MHz": 4110, "highest_NQR_line_MHz": 881}, "Ti": {"Vzz_1e21_V_per_m2": -11.8, "asymmetry": 0.32, "Vzz_axis": "at right angles to c (towards a neighbouring C)", "isotope": "49Ti", "quadrupole_coupling_size_MHz": 70.6, "highest_NQR_line_MHz": 15.0}, "Sn": {"Vzz_1e21_V_per_m2": 5.51, "asymmetry": 0.11}, "C": {"Vzz_1e21_V_per_m2": 0.62, "asymmetry": 0.07}}}, "ground_state": {"method": "r²SCAN", "program": "dft", "energy_above_hull_meV_per_atom": 92, "magnetic_order": "antiferromagnetic"}, "notes_on_the_results": {"notes": ["At Hf, Sn and C, a coarser mesh of k-points may change the gradient by up to a quarter, or by 0.04 × 10²¹ V/m² where it is small.", "The remaining notes are on the crystal's structure and ground state.", "Only some starts reach its moments, and DFT often gives such a metal moments that the real one lacks, so this one's may not be real."]}, "run_times": {"this_property": ["r²SCAN single point with electric field gradients, 2 runs (10 atoms, spin-polarised): 76 s (2,340 k-points) and 89 s (1,134 k-points) on 16 vCPUs."]}}